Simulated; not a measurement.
{"formula": "Cu2GeSe3", "space_group": "Cc", "property": "refractive index and optical absorption", "method": {"name": "r²SCAN by independent particles, moved to HSE06's gap, without excitons, local fields, phonons or spin–orbit coupling", "program": "dft"}, "notes": ["Optical spectrum by independent particles, in the DFT code with r²SCAN, without excitons, local fields, phonons or spin–orbit coupling. Every transition is moved up by 0.34 eV, which makes the least direct gap 0.46 eV, as in HSE06. That is also its band gap.", "Coordinates of k are in the reciprocal axes of the conventional cell.", "The remaining notes are on the crystal's structure and ground state.", "r²SCAN puts Cu's and Ag's filled d levels too high, so such a compound's gap is typically 0.6 to 1.1 eV too narrow, and can close."], "caution": "Some of these results are doubtful; see the notes after them.", "structure": {"cell": {"a": 6.785, "b": 11.821, "c": 6.826, "beta": 109.16}, "sites": [["Cu", "4a", 0, 0.0842, 0], ["Cu", "4a", 0.0121, 0.2522, 0.503], ["Ge", "4a", 0.023, 0.4129, 0.0198], ["Se", "4a", 0.3799, 0.0847, 0.1315], ["Se", "4a", 0.3855, 0.2498, 0.6325], ["Se", "4a", 0.3933, 0.415, 0.1281]], "relaxed_in": "r²SCAN", "starting_structure": "a measured one from the Crystallography Open Database"}, "values": {"refractive_index_at_589_nm": null, "onset_of_direct_absorption_at_1_per_μm_eV": null}, "ground_state": {"method": "r²SCAN", "program": "dft", "energy_above_hull_meV_per_atom": 12, "magnetic_order": "none"}, "notes_on_the_results": {"notes": ["The unshifted direct gap is under 0.15 eV. The dipoles grow as one over that gap, and a shift doesn't shrink them, so the absorption near the edge can be far too high. So none of the figures in these notes is given as a value.", "The transition across r²SCAN's least direct gap, at a point near k = (0.03, 0.04, 0), is weak: its Kane energy 2|p|²/m is 0.84 eV, as a mean over polarisations. The first one at that point whose mean Kane energy is 1 eV or more lies 1.52 eV higher.", "Averaged over polarisations, absorption reaches 1 per μm (10⁴ cm⁻¹) at 0.46 eV, which is at the band gap of 0.46 eV, and 10 per μm at 0.92 eV. At 589 nm (2.10 eV) it is 29 per μm.", "Up to 7 eV, the mean ε₂ has peaks of 13 at 1.4 eV, 8.0 at 3.4 eV and 8.4 at 4.8 eV.", "With the ions held, the mean permittivity is 16.74 in the static limit, for a long-wave index of 4.09 and a birefringence of 0.389. At 589 nm the mean refractive index is 2.85 (2.76 nearly perpendicular to the ab plane, 2.82 along b and 2.97 at 3° from a), with a birefringence of 0.218. That photon's energy lies above the direct gap, so the index there is the real part of a complex one, and can change fast with the wavelength. The mean index doesn't rise from 656 nm to 486, where it is 2.93 and 2.55, so it has no Abbe number.", "Sunlight (AM1.5G) offers 66.8 mA/cm² above the band gap of 0.46 eV, of which a film 500 nm thick on a mirror, with no reflection at its front, absorbs 66.6. With only the radiative loss of a perfect absorber with that gap, the film's efficiency would be 12.8%.", "The shift exceeds the gap that it corrects, so the strength of the absorption near the edge is uncertain."], "on_the_method": {"known_error": "Our tests don't cover a spectrum that fails its checks."}}, "run_times": {"this_property": ["HSE06 single point with band energies, 2 runs (12 atoms, 4×4×4 k-mesh): 3.7 min (bands at 5 k-points) and 4.5 min (bands at 4 k-points) on 16 vCPUs (AMD EPYC).", "HSE06 single point (12 atoms, 4×4×4 k-mesh): 2.5 min on 16 vCPUs (AMD EPYC).", "r²SCAN single point with independent-particle optics, 2 runs (12 atoms, 294 k-points): 55 s (1 k-point for the optics, 16 empty bands) and 24 min (50 empty bands) on 16 vCPUs (AMD EPYC).", "Together these used 9.6 vCPU-hours."]}}